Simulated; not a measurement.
{"formula": "Pd3Te2", "space_group": "Cmcm", "property": "Bader charges", "method": {"name": "r²SCAN, with Bader's analysis of the density", "program": "our DFT code", "known_error": "In our tests on over 100 crystals, our DFT code's and VASP's mean charges of an element differed by 0.01 e in the median, and by about 0.3 e at most, in perchlorates, where our DFT code's match a calculation with all the electrons."}, "notes": ["Sites are numbered by element in the order of the structure's list, and are given only where an element's atoms differ by 0.05 e or more.", "A Bader charge is not an oxidation state: in a salt it's usually smaller, and in an alloy it also counts how the atoms share the space.", "Our own script averages the atoms' charges, and gives any maximum of the density on a bond between two like atoms of a non-metal or metalloid to those atoms.", "Electrons between the atoms, as in an electride, count as an atom's unless the density has a maximum there.", "The values leave out spin–orbit coupling.", "The remaining notes are on the crystal's structure and ground state.", "A real form can lie above another if it is made at high pressure or temperature. DFT can also misrank two forms, as r²SCAN puts rutile above anatase, and hcp Co above bcc."], "structure": {"cell": {"a": 3.903, "b": 12.818, "c": 7.932}, "sites": [["Pd", "4c", 0, 0.4655, 0.25], ["Pd", "8f", 0, 0.3381, 0.5688], ["Te", "4a", 0, 0, 0], ["Te", "4c", 0, 0.2578, 0.25]], "relaxed_in": "r²SCAN", "starting_structure": "a calculated one from the Materials Project"}, "values": {"mean_charges_e": {"Pd": -0.1, "Te": 0.16}, "charges_of_unlike_sites_e": {"Te1": 0.09, "Te2": 0.22}, "mean_basin_volumes_Å3": {"Pd": 17.6, "Te": 23.2}}, "ground_state": {"method": "r²SCAN", "program": "our DFT code", "energy_above_hull_meV_per_atom": 63, "magnetic_order": "none"}, "notes_on_the_results": {"notes": ["The remaining notes are on the crystal's structure and ground state.", "The crystal lies 63 meV per atom above another structure of this formula, one from OQMD in space group R32."]}, "run_times": {"this_property": ["Our DFT code, r²SCAN single point with Bader charges (10 atoms, 540 k-points): 51 s on 4 vCPUs (Intel Xeon)."]}}